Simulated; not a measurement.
{"formula": "Gd2MoO3(SeO3)3", "space_group": "P-1", "property": "a calculation that gave no result", "of": {"calculation": "magnetocrystalline anisotropy", "settings": {"functional": "r2SCAN", "self-consistent": true}}, "method": {"name": "magnetocrystalline anisotropy, for the crystal as relaxed in r²SCAN", "program": "dft"}, "notes": ["The remaining notes are on the crystal's structure and ground state.", "In a wide-gap oxide of Ti, V, Nb, Ta, Mo or W, the gap in r²SCAN is typically 0 to 15% below the measured edge of absorption, by our tests.", "r²SCAN can choose the wrong magnetic order, or give one to a crystal that really has none."], "caution": "The crystal's structure or ground state is in some doubt; see the notes after the results.", "structure": {"cell": {"a": 6.574, "b": 7.137, "c": 10.891, "alpha": 85.13, "beta": 73.03, "gamma": 86.4}, "sites": [["Gd", "2i", 0.2043, 0.1802, 0.1668], ["Gd", "2i", 0.2684, 0.3601, 0.4897], ["Mo", "2i", 0.2787, 0.1093, 0.7927], ["Se", "2i", 0.2016, 0.6602, 0.2168], ["Se", "2i", 0.2116, 0.8601, 0.5078], ["Se", "2i", 0.3398, 0.6411, 0.8592], ["O", "2i", 0.0393, 0.1901, 0.3933], ["O", "2i", 0.0573, 0.8694, 0.1972], ["O", "2i", 0.0835, 0.601, 0.3803], ["O", "2i", 0.1005, 0.4997, 0.15], ["O", "2i", 0.1788, 0.8315, 0.8208], ["O", "2i", 0.2139, 0.1682, 0.9517], ["O", "2i", 0.2808, 0.0364, 0.5842], ["O", "2i", 0.307, 0.3254, 0.7008], ["O", "2i", 0.3557, 0.6638, 0.5416], ["O", "2i", 0.4306, 0.3457, 0.2677], ["O", "2i", 0.4444, 0.7326, 0.9629], ["O", "2i", 0.455, 0.9735, 0.2345]], "relaxed_in": "r²SCAN", "starting_structure": "a measured one from the Crystallography Open Database"}, "ground_state": {"method": "r²SCAN", "program": "dft", "energy_above_hull_meV_per_atom": 0, "magnetic_order": "antiferromagnetic", "kind_of_order_is_decided_in_this_method": false}, "notes_on_the_results": {"notes": ["The anisotropy is not settled, since the spins' response to spin–orbit coupling comes out unstable. An unstable response may be the method's fault, or the calculated collinear order may be no minimum.", "The remaining notes are on the crystal's structure and ground state.", "The magnetic order is undecided, since the lowest states are too close to rank with confidence."]}, "run_times": {"this_calculation": ["r²SCAN single point with force-theorem magnetic anisotropy, stopped by an error, 3 runs (36 atoms, 24 k-points, spin-polarised): 3.1 to 32 min each on 16 vCPUs (AMD EPYC), summing to 45 min."]}}